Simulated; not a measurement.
{"formula": "GaCr5Se8", "space_group": "F-43m", "property": "electric field gradients and quadrupole couplings", "method": {"name": "r²SCAN", "program": "dft", "known_error": "In our tests on 74 crystals, none a known magnet or with a U, 83 quadrupole couplings lay typically 10% from the measured ones, but small ones can be far off, and in four salts with nearly degenerate d orbitals Fe's Mössbauer splittings were mostly 1.6 to 3 times too large."}, "notes": ["The gradients are for atoms at rest. Vzz is the tensor's principal value of largest size. A coupling is the size of eQVzz/h, for the isotope's tabulated quadrupole moment Q (Stone, IAEA, INDC(NDS)-0833, 2021). A site's number counts its element's sites in the structure's order.", "The gradients are those of the magnetic state, whose order, uneven filling of the orbitals or slight distortion can give a site a gradient or an asymmetry that the structure's symmetry forbids. Where it makes a site's atoms differ, the largest is given. An NQR line leaves out the hyperfine field of that order, which would split it.", "The remaining notes are on the crystal's structure and ground state.", "Without a U, r²SCAN can turn an insulating sulfide or selenide with moments into a metal, as r²SCAN did GaV₄S₈ in our tests, though most such metals had no gap in HSE06 either.", "r²SCAN can give a metal moments that are too large, or that the real one lacks, and can choose the wrong order.", "r²SCAN's large moments on Cr made several metals' volumes over 5% too large in our tests."], "caution": "Some of these results are doubtful; see the notes after them.", "structure": {"cell": {"a": 10.612}, "sites": [["Ga", "4a", 0, 0, 0], ["Cr", "4c", 0.25, 0.25, 0.25], ["Cr", "16e", 0.6218, 0.6218, 0.6218], ["Se", "16e", 0.385, 0.385, 0.385], ["Se", "16e", 0.8664, 0.8664, 0.8664]], "relaxed_in": "r²SCAN", "starting_structure": "a calculated one from the Alexandria database"}, "values": {"sites": {"Ga": {"Vzz_1e21_V_per_m2": 0.0}, "Cr1": {"Vzz_1e21_V_per_m2": 0.0}, "Cr2": {"Vzz_1e21_V_per_m2": -0.88, "asymmetry": 0.0, "Vzz_axis": "along ⟨111⟩", "isotope": "53Cr", "quadrupole_coupling_size_MHz": 3.18, "highest_NQR_line_MHz": 1.59}, "Se1": {"Vzz_1e21_V_per_m2": -0.12, "asymmetry": 0.0}, "Se2": {"Vzz_1e21_V_per_m2": 19.1, "asymmetry": 0.0}}}, "ground_state": {"method": "r²SCAN", "program": "dft", "energy_above_hull_meV_per_atom": 6, "magnetic_order": "ferromagnetic"}, "notes_on_the_results": {"notes": ["By Löwdin's projections, Cr2's d orbitals hold 4.72 electrons, and dxy + dx²−y² − (dxz + dyz)/2 − dz² is −0.03, with z along the axis of Vzz. These counts move charge from anions to cations, so they compare only between sites with like neighbours, and to about 0.03 electron. A positive imbalance makes Vzz more positive, but uneven p orbitals, which aren't counted, often outweigh it.", "At Se1 and Se2, a coarser mesh of k-points may change the gradient by up to a quarter, or by 0.04 × 10²¹ V/m² where it is small."]}, "run_times": {"this_property": ["r²SCAN single point with electric field gradients, 2 runs (14 atoms, spin-polarised): 26 s (7×7×7 k-mesh) and 37 s (9×9×9 k-mesh) on 16 vCPUs (AMD EPYC).", "r²SCAN single point (14 atoms, 7×7×7 k-mesh, spin-polarised): 28 s on 16 vCPUs (AMD EPYC).", "Together these used 24 vCPU-minutes."]}}